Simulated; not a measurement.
{"formula": "Ba2Ga5Sn3", "space_group": "C2/c", "property": "plasma frequency and Fermi velocity", "method": {"name": "r²SCAN", "program": "The DFT code and BoltzTraP2 26.3.1", "known_error": "In our tests on 28 metals, its plasma frequencies missed the measured ones by 13% in the median and were mostly too high, most of all in the magnets Fe and FeSn, at 1.7 and 2.6 times the measured."}, "notes": ["BoltzTraP2 interpolated the bands from 6818 irreducible k-points. The sums over the Fermi surface are at 300 K, without spin–orbit coupling. The plasma frequency is Drude's, unscreened. All electrons are taken to have one mean free path λ, which isn't calculated. Correlations that make electrons heavier are left out.", "The remaining notes are on the crystal's structure and ground state.", "r²SCAN puts grey tin, the reference for Sn, about 0.1 eV per atom too far below white tin, the metal (against the real difference in Mehl et al., arXiv:2010.07168). So a metal's formation energy can be about 0.1 eV too high for each Sn atom, as our fit to measured intermetallics also finds, with a wide scatter. That changes its energy above the hull only where elemental Sn is a competing phase."], "values": {"plasma_frequency_eV": 4.74, "rms_fermi_velocity_1e5_m_per_s": 8.78, "resistivity_times_mean_free_path_1e-16_ohm_m2": 20.7, "lowest_plasma_frequency_eV": 1.95, "highest_plasma_frequency_eV": 6.12, "resistivity_times_mean_free_path_along_best_axis_1e-16_ohm_m2": 13.0, "resistivity_times_mean_free_path_along_worst_axis_1e-16_ohm_m2": 86.3}, "structure": {"cell": {"a": 15.46, "b": 10.582, "c": 7.027, "beta": 114.66}, "sites": [["Ba", "8f", 0.1268, 0.2431, 0.126], ["Ga", "4e", 0, 0.0048, 0.25], ["Ga", "8f", 0.1342, 0.3815, 0.6368], ["Ga", "8f", 0.2417, 0.4959, 0.9938], ["Sn", "4e", 0, 0.496, 0.25], ["Sn", "8f", 0.1273, 0.1231, 0.6261]], "relaxed_in": "r²SCAN", "starting_structure": "a calculated one from the Alexandria database"}, "ground_state": {"method": "r²SCAN", "program": "dft", "energy_above_hull_meV_per_atom": 25, "magnetic_order": "none"}, "notes_on_the_results": {"notes": ["The plasma frequency is 6.12 eV at 12° from the normal to the ab plane, 5.13 at 12° from a and 1.95 along b, with a root mean square of 4.74. On their own k-mesh, these sums have 0.29 states per eV and atom at the Fermi level.", "The resistivity times λ is 13.0 × 10⁻¹⁶ Ω m² at 12° from the normal to the ab plane, 17.8 at 12° from a and 86.3 along b, with a harmonic mean of 20.7."]}, "run_times": {"this_property": ["r²SCAN single point with band energies, 16 runs (20 atoms, 96 k-points): from 20 s (bands at 46 k-points) to 3.4 min (bands at 1,364 k-points) on 16 vCPUs, summing to 28 min.", "BoltzTraP2, band interpolation and Boltzmann transport, 5 runs (20 atoms): from 3 s (7 bands, 46 irreducible k-points) to 30 s (8 bands, 2,414 irreducible k-points) on 4 vCPUs (AMD EPYC), summing to 56 s.", "BoltzTraP2, band interpolation and Boltzmann transport (20 atoms, 8 bands, 6,818 irreducible k-points): 2.1 min on 32 vCPUs (AMD EPYC).", "Together these used 8.8 vCPU-hours."]}}